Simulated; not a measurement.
{"formula": "PbCuF4", "space_group": "I4/mcm", "property": "altermagnetism and spin splitting", "method": {"name": "r²SCAN+U (U = 3 eV on Cu)", "program": "dft", "known_error": "Its classing of a given order agreed with a second analysis for all 137 antiferromagnets in our tests, so it is as sure as the calculated order and structure."}, "notes": ["These values belong to the calculated collinear order, which may well not be the real one, and another order would have others.", "The values leave out spin–orbit coupling.", "The remaining notes are on the crystal's structure and ground state.", "In our tests on five chlorides and bromides, the gap in r²SCAN with a U was up to 1.5 eV too narrow. We have tested no fluoride, whose gap may be several eV too narrow.", "r²SCAN+U can choose the wrong magnetic order, or give one to a crystal that really has none.", "Where Cu is beyond divalent, the gap and the moments can be false: r²SCAN with a U gave both to LaCuO₃, whose films are paramagnetic metals (Wang et al., arXiv:2504.07369, 2025)."], "caution": "The crystal's structure or ground state is in some doubt; see the notes after the results.", "values": {"is_altermagnet": false, "largest_spin_moment_within_a_sphere_μB": 0.78, "best_other_order_less_best_altermagnet_meV_per_magnetic_atom": -1.0}, "structure": {"cell": {"a": 5.71, "c": 10.816}, "sites": [["Pb", "4a", 0, 0, 0.25], ["Cu", "4d", 0, 0.5, 0], ["F", "16l", 0.1692, 0.6692, 0.1215]], "relaxed_in": "r²SCAN+U (U = 3 eV on Cu)", "starting_structure": "a calculated one, made by putting other elements into a structure from the Materials Project or the Crystallography Open Database and relaxing it with the learned potential PET-OMat"}, "ground_state": {"method": "r²SCAN+U", "program": "dft", "energy_above_hull_meV_per_atom": 7, "magnetic_order": "antiferromagnetic"}, "notes_on_the_results": {"notes": ["In the calculated order, spins are parallel out to 4.04 Å, and opposed in all of the Cu–Cu pairs at 5.41 Å and in none at 5.71 Å. The real crystal's pattern can be another.", "It isn't an altermagnet, since a translation takes one spin's atoms to the other's, which makes the two spins' bands the same at every k-point. Of the orders that were searched, the best altermagnet lies 1 meV per Cu higher. That compares the best order of each sort on the structure and k-points of the search's rougher runs, and so leaves out what each gains by relaxing.", "The remaining notes are on the crystal's structure and ground state.", "Learned potentials relaxed some other structures of this formula and put them higher, and DFT didn't calculate them, so one may still be lower."]}}